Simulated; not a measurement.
{"formula": "ZnC", "space_group": "P-3m1", "property": "plasma frequency and Fermi velocity", "method": {"name": "r²SCAN+rVV10", "program": "The DFT code and BoltzTraP2 26.3.1", "known_error": "In our tests on 28 metals, its plasma frequencies missed the measured ones by 13% in the median and were mostly too high, most of all in the magnets Fe and FeSn, at 1.7 and 2.6 times the measured."}, "notes": ["BoltzTraP2 interpolated the bands from 1117 irreducible k-points. The sums over the Fermi surface are at 300 K, without spin–orbit coupling. The plasma frequency is Drude's, unscreened. All electrons are taken to have one mean free path λ, which isn't calculated. Correlations that make electrons heavier are left out."], "values": {"plasma_frequency_eV": 5.94, "rms_fermi_velocity_1e5_m_per_s": 11.4, "resistivity_times_mean_free_path_1e-16_ohm_m2": 16.3, "lowest_plasma_frequency_eV": 1.49, "highest_plasma_frequency_eV": 7.2, "resistivity_times_mean_free_path_along_best_axis_1e-16_ohm_m2": 11.1, "resistivity_times_mean_free_path_along_worst_axis_1e-16_ohm_m2": 216}, "structure": {"cell": {"a": 2.478, "c": 9.581}, "sites": [["Zn", "2d", "1/3", "2/3", 0.1359], ["C", "2d", "1/3", "2/3", 0.5]], "relaxed_in": "r²SCAN+rVV10", "starting_structure": "a calculated one from the Alexandria database"}, "ground_state": {"method": "r²SCAN+rVV10", "program": "dft", "energy_above_hull_meV_per_atom": 85, "magnetic_order": "none"}, "notes_on_the_results": {"notes": ["The plasma frequency is 7.20 eV in the ab plane and 1.49 along c, with a root mean square of 5.94. On their own k-mesh, these sums have 0.13 states per eV and atom at the Fermi level.", "The resistivity times λ is 11.1 × 10⁻¹⁶ Ω m² in the ab plane and 216 along c, with a harmonic mean of 16.3."]}, "run_times": {"this_property": ["r²SCAN+rVV10 single point with band energies, 4 runs (4 atoms, 972 k-points): from 8 s (bands at 180 k-points) to 11 s (bands at 320 k-points) on 4 vCPUs (AMD EPYC), summing to 40 s.", "r²SCAN+rVV10 single point with band energies (4 atoms, 972 k-points, bands at 1,117 k-points): 6 s on 16 vCPUs (AMD EPYC).", "BoltzTraP2, band interpolation and Boltzmann transport, 3 runs (4 atoms): from 7 s (3 bands, 180 irreducible k-points) to 11 s (4 bands, 1,117 irreducible k-points) on 4 vCPUs (AMD EPYC), summing to 25 s.", "Together these used 5.9 vCPU-minutes."]}}